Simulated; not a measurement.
{"material": "amorphous Ge₃₁Ti₃₁Si₁₉Te₁₉ oxide", "family": "optical oxide films and glasses", "design": {"base": "Ge", "second": "Te", "second_percent": 19, "third": "Si", "third_percent": 19, "fourth": "Ti", "fourth_percent": 31}, "nominal_atomic_percent": {"Ge": 10.33, "O": 66.67, "Si": 6.33, "Te": 6.33, "Ti": 10.33}, "method": "One cell of this glass, which learned potentials quenched from the melt and DFT then relaxed. One cell's values scatter about the glass's. Springs kept the hot anions from pairing. So fast a quench leaves more disorder than a real glass has, and the composition may really crystallise or unmix. VASP then calculated the cells in r²SCAN+rVV10 at one k-point, without spin. A cell counts as relaxed if no force is over 0.15 eV/Å. A learned potential proposes how the ions follow a strain or a field, and directions in which it slides are pinned. That can leave one cell's modulus a fifth too high. The moduli are Voigt's averages, an upper bound. Neighbours are counted within 1.32 times the cation's usual distance to its three nearest anions, and their means are over the cations. The mean bond length averages each kind of bond's median. The formation energy is from the elements' crystals and molecules, whose runs had their own cutoff and k-meshes, with no correction. The electrons' responses are plain r²SCAN's. The spectrum is of independent electrons on a finer mesh, with the empty bands raised by HSE06's shift. Tauc's line is fitted where α is 30,000 to 200,000 per cm, and no gap is given where it ends well below the cells' lowest transitions. The index is at 633 nm, from ε∞ in a finite field, with that spectrum's dispersion.", "check_against_measurements": {"summary": "Against measurements on dense films and bulk glasses of oxides and oxynitrides, this method's mean error, and its root-mean-square error in a change, were: density 1% low and 5% (45 cases); Young's modulus 18% low and 21% (29 cases); index 1% high and 3% (34 cases); dielectric constant κ 3% low and 37% (76 cases); Tauc gap 13% low and 23% (31 cases, and 1 with no value). Over amorphous materials of all sorts, they were 1% high and 2% for 50 bond lengths, and 1% high and 13% for 53 coordination numbers. No formation energy or thermal conductivity was compared.", "properties": {"density": {"bar": "met", "least_change_taken_as_resolved": "12%"}, "Young's modulus": {"bar": "missed, with an error in a change of 21% (23% among films), against a bar of 11% and 64% for predicting no change", "least_change_taken_as_resolved": "26%"}, "refractive index": {"bar": "missed, with an error in a change of 4.1% among films, against a bar of 3.5% and 19% for predicting no change", "least_change_taken_as_resolved": "7%"}, "dielectric constant κ": {"bar": "missed, with an error in a change of 37% (45% among films), against a bar of 15% and 90% for predicting no change", "least_change_taken_as_resolved": "57%"}, "Tauc gap": {"bar": "missed, with an error in a change of 23%, against a bar of 9% and 39% for predicting no change", "least_change_taken_as_resolved": "26%"}, "mean bond length": {"bar": "missed, with an error in a change of 2.7% among films, against a bar of 2% and 22% for predicting no change", "least_change_taken_as_resolved": "4%"}, "mean coordination number": {"bar": "missed, with an error in a change of 13% (15% among films), against a bar of 10% and 69% for predicting no change", "least_change_taken_as_resolved": "17%"}}}, "atoms_in_the_cell": {"Ge": 11, "O": 68, "Si": 6, "Te": 6, "Ti": 11}, "density_g_per_cm3": 3.858, "youngs_modulus_gpa": 63.204, "mean_coordination": 4.588, "mean_bond_length_angstrom": 1.831, "formation_energy_ev_per_atom": -2.307, "bulk_modulus_gpa": 40.538, "shear_modulus_gpa": 25.483, "failures": [], "structure_from_the_learned_potential": {"cubic_cell_side_angstrom": 11.275, "positions_angstrom": {"Ge": [[5.613, 1.407, 5.238], [9.492, 2.074, 8.045], [0.542, 2.474, 9.849], [3.313, 8.985, 10.084], [3.926, 2.452, 2.56], [0.908, 3.311, 1.916], [1.242, 8.121, 8.287], [5.605, 6.975, 10.08], [8.298, 3.362, 5.46], [1.838, 6.194, 11.137], [8.352, 9.143, 0.788]], "O": [[2.624, 5.418, 4.14], [5.372, 9.08, 3.842], [8.963, 8.015, 8.308], [7.979, 4.955, 4.888], [1.761, 1.201, 9.711], [0.613, 10.717, 5.83], [5.725, 6.529, 2.025], [8.959, 2.538, 4.114], [8.286, 7.533, 1.481], [10.776, 2.366, 2.293], [11.22, 9.157, 8.927], [1.283, 9.592, 2.783], [6.709, 5.901, 10.923], [5.232, 4.464, 6.783], [2.703, 5.264, 9.837], [6.563, 11.25, 5.643], [6.83, 0.825, 10.611], [10.074, 2.08, 9.757], [10.366, 9.084, 4.308], [9.651, 9.803, 1.796], [4.485, 1.558, 6.548], [4.311, 7.77, 10.937], [0.95, 0.291, 1.091], [3.795, 1.504, 1.076], [9.072, 5.107, 0.432], [5.102, 6.088, 8.712], [5.959, 8.698, 6.463], [5.258, 2.796, 9.402], [4.59, 10.337, 9.98], [4.788, 3.946, 2.613], [11.219, 1.469, 7.633], [0.714, 4.831, 6.338], [7.089, 10.561, 8.282], [1.059, 7.464, 1.27], [1.113, 8.014, 6.456], [0.535, 3.816, 8.722], [9.672, 6.266, 6.323], [7.907, 10.073, 3.611], [1.269, 2.791, 0.238], [6.741, 9.738, 0.573], [2.921, 6.046, 6.943], [5.255, 5.981, 4.656], [2.709, 5.539, 1.273], [9.008, 9.599, 10.463], [6.492, 8.402, 9.437], [2.773, 9.429, 4.769], [10.097, 7.344, 10.594], [4.772, 1.341, 3.717], [2.919, 3.333, 7.8], [7.77, 2.523, 8.574], [9.436, 3.504, 6.868], [0.855, 7.202, 4.168], [3.357, 7.479, 2.888], [1.838, 7.738, 10.174], [0.416, 4.877, 2.495], [0.595, 6.409, 8.358], [2.22, 2.697, 2.929], [10.119, 0.259, 3.654], [0.177, 2.124, 4.897], [8.801, 0.899, 6.9], [7.181, 6.529, 6.975], [9.59, 5.209, 9.135], [2.528, 9.988, 0.117], [7.815, 7.517, 4.632], [0.311, 5.288, 11.005], [8.28, 9.608, 6.33], [6.745, 2.655, 5.704], [2.778, 9.057, 8.382]], "Si": [[10.342, 1.817, 3.727], [9.843, 8.532, 9.525], [8.185, 6.353, 5.671], [7.695, 11.028, 6.84], [10.078, 5.717, 10.615], [9.489, 10.088, 3.429]], "Te": [[3.638, 9.332, 3.105], [1.145, 1.168, 6.234], [6.926, 2.645, 10.238], [7.459, 5.82, 1.443], [5.037, 6.369, 6.672], [0.709, 9.476, 0.997]], "Ti": [[1.569, 6.278, 2.685], [2.339, 0.78, 0.158], [6.343, 10.343, 10.129], [0.848, 9.055, 4.868], [1.662, 6.134, 5.55], [4.627, 3.027, 7.644], [2.044, 4.897, 8.255], [10.514, 5.261, 7.557], [7.296, 8.505, 7.692], [6.883, 9.098, 4.815], [4.465, 5.776, 3.098]]}}, "structure_relaxed_by_dft": {"cubic_cell_side_angstrom": 11.294, "positions_angstrom": {"Ge": [[5.604, 1.389, 5.249], [9.518, 2.065, 8.061], [0.548, 2.493, 9.884], [3.325, 9.005, 10.111], [3.914, 2.453, 2.561], [0.885, 3.308, 1.94], [1.264, 8.136, 8.289], [5.617, 6.999, 10.105], [8.277, 3.336, 5.514], [1.858, 6.213, 11.172], [8.383, 9.158, 0.775]], "O": [[2.605, 5.445, 4.148], [5.379, 9.071, 3.842], [9.02, 8.054, 8.299], [7.932, 4.932, 4.951], [1.783, 1.23, 9.737], [0.646, 10.781, 5.787], [5.742, 6.543, 2.026], [8.896, 2.492, 4.15], [8.28, 7.545, 1.465], [10.74, 2.404, 2.314], [11.274, 9.19, 8.943], [1.279, 9.637, 2.78], [6.714, 5.908, 10.944], [5.248, 4.485, 6.813], [2.716, 5.262, 9.878], [6.56, 11.251, 5.649], [6.847, 0.834, 10.599], [10.108, 2.08, 9.778], [10.404, 9.105, 4.328], [9.684, 9.786, 1.807], [4.44, 1.544, 6.532], [4.334, 7.799, 10.981], [0.926, 0.293, 1.07], [3.788, 1.503, 1.076], [9.083, 5.143, 0.416], [5.056, 6.135, 8.735], [6.008, 8.71, 6.472], [5.286, 2.776, 9.388], [4.611, 10.346, 9.99], [4.767, 3.954, 2.626], [11.234, 1.456, 7.621], [0.721, 4.832, 6.331], [7.103, 10.566, 8.292], [1.092, 7.509, 1.286], [1.147, 8.049, 6.453], [0.551, 3.822, 8.727], [9.691, 6.253, 6.316], [7.931, 10.069, 3.625], [1.255, 2.807, 0.258], [6.775, 9.768, 0.559], [2.947, 6.022, 6.944], [5.212, 5.993, 4.678], [2.718, 5.548, 1.296], [9.047, 9.634, 10.472], [6.537, 8.411, 9.466], [2.803, 9.428, 4.754], [10.125, 7.382, 10.603], [4.784, 1.338, 3.706], [2.95, 3.344, 7.818], [7.805, 2.529, 8.61], [9.46, 3.506, 6.891], [0.858, 7.234, 4.177], [3.364, 7.493, 2.894], [1.86, 7.753, 10.195], [0.423, 4.892, 2.505], [0.635, 6.417, 8.341], [2.201, 2.67, 2.951], [10.128, 0.257, 3.635], [0.109, 2.147, 4.912], [8.799, 0.901, 6.908], [7.199, 6.545, 7.023], [9.643, 5.242, 9.138], [2.529, 10.013, 0.123], [7.821, 7.503, 4.653], [0.316, 5.327, 11.034], [8.293, 9.618, 6.33], [6.721, 2.625, 5.817], [2.816, 9.056, 8.394]], "Si": [[10.304, 1.822, 3.738], [9.888, 8.572, 9.528], [8.181, 6.341, 5.705], [7.701, 11.038, 6.845], [10.106, 5.751, 10.627], [9.513, 10.095, 3.44]], "Te": [[3.673, 9.333, 3.099], [1.132, 1.216, 6.208], [6.934, 2.649, 10.25], [7.473, 5.835, 1.432], [5.006, 6.368, 6.711], [0.71, 9.506, 1.002]], "Ti": [[1.563, 6.304, 2.696], [2.337, 0.773, 0.152], [6.362, 10.368, 10.129], [0.876, 9.098, 4.863], [1.651, 6.157, 5.559], [4.649, 3.007, 7.634], [2.066, 4.894, 8.295], [10.539, 5.253, 7.547], [7.331, 8.497, 7.713], [6.897, 9.09, 4.823], [4.478, 5.792, 3.095]]}}, "run_times": ["melt and quench on the learned potential PET-MAD-S 1.6 (with VASP's single points, to correct its pressure), 6 runs (96 to 102 atoms): 12,506 to 14,632 s each on 4 vCPUs (AMD EPYC).", "r²SCAN+rVV10 relaxation in VASP, 6 runs (96 to 102 atoms): 1,491 to 5,481 s each on 16 vCPUs (AMD EPYC, Intel Xeon).", "r²SCAN response to a field in VASP, 4 runs (96 to 99 atoms): 1,585 to 4,109 s each on 16 vCPUs (AMD EPYC).", "r²SCAN response to a field in VASP (again, by damped steps, as the Born charges had missed their sum rule), 3 runs (96 to 99 atoms): 2,391 to 2,800 s each on 16 vCPUs (AMD EPYC).", "r²SCAN+rVV10 force constants in VASP, 4 runs (96 to 99 atoms): 1,259 to 1,741 s each on 16 vCPUs (AMD EPYC, Intel Xeon).", "r²SCAN+rVV10 elastic constants in VASP, 6 runs (96 to 102 atoms): 1,751 to 3,783 s each on 16 vCPUs (AMD EPYC).", "HSE06 levels in VASP, 4 runs (96 to 99 atoms): 239 to 346 s each on 16 vCPUs (AMD EPYC, Intel Xeon).", "r²SCAN optical spectrum in VASP, 4 runs (96 to 99 atoms): 642 to 2,001 s each on 16 vCPUs (AMD EPYC)."]}